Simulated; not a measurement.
{"formula": "FeBrO2", "space_group": "P2/c", "property": "magnetocrystalline anisotropy and orbital moments", "method": {"name": "r²SCAN with spin–orbit coupling, by second variation with a local stand-in for r²SCAN's exchange–correlation kernel in the spins' response", "program": "dft", "known_error": "On insulators with first-row d³ or high-spin d⁵ ions in our tests, it missed the measured anisotropy by up to 0.35 meV per magnetic atom."}, "notes": ["The finest k-mesh has 1,792 points, with 122 empty bands and a smearing of 0.1 eV.", "The remaining notes are on the crystal's structure and ground state.", "The crystal's structure is within 0.1 Å of space group C2/m.", "In our tests on oxides, the gap in r²SCAN with a U missed measured ones by 0.5 eV on average, and was about as often too wide as too narrow.", "r²SCAN+U can choose the wrong magnetic order, or give one to a crystal that really has none."], "caution": "Some of these results are doubtful; see the notes after them.", "structure": {"cell": {"a": 6.418, "b": 3.264, "c": 5.567, "beta": 114.56}, "sites": [["Fe", "2e", 0, 0.2461, 0.25], ["Br", "2f", 0.5, 0.2511, 0.25], ["O", "4g", 0.1584, 0.253, 0.9885]], "relaxed_in": "r²SCAN+U (U = 2.5 eV on Fe)", "starting_structure": "a calculated one from the Alexandria database"}, "values": {"anisotropy_constant_MJ_per_m3": null}, "ground_state": {"method": "r²SCAN+U", "program": "dft", "energy_above_hull_meV_per_atom": 258, "magnetic_order": "antiferromagnetic"}, "notes_on_the_results": {"notes": ["None of the figures below is given as a value, since r²SCAN loses the gap that the crystal has in its ground state.", "Spin–orbit coupling is added to the collinear state by second variation. In r²SCAN the spin moments within atomic spheres are Fe ±3.89, O ±0.09 μB. This calculation leaves out the U, so its moments and gap differ from the ground state's.", "The easiest direction comes out as [−0.79 0 1]. Spins along [0.90 0 1] cost 0.48 meV per magnetic atom more, and along b, the hardest, 0.61. The barrier between the first two is K = 1.44 MJ/m³, to within about 0.03 from the k-points and their smearing.", "Orbital moments within atomic spheres, in second variation, with the spins along [−0.79 0 1] and then along [0.90 0 1], and positive where parallel to the atom's spin: Fe 0.039 and 0.029 μB.", "In the calculated order, spins are parallel out to 3.21 Å, and opposed in all of the Fe–Fe pairs at 3.24 Å and in all at 3.26 Å. The real crystal's pattern can be another.", "The remaining notes are on the crystal's structure and ground state.", "The crystal's relaxation began in space group R-3m with 4 atoms in the primitive cell, and didn't keep that symmetry."]}, "run_times": {"this_property": ["r²SCAN single point with force-theorem magnetic anisotropy, 3 runs (16 atoms, spin-polarised): from 36 s (75 k-points) to 5.5 min (224 k-points, 1,792-point k-mesh for the non-self-consistent bands) on 16 vCPUs (Intel Xeon), summing to 7.2 min.", "pymatgen, Ewald sums of magnetic dipoles: 2 s on 4 vCPUs (Intel Xeon).", "Together these used 1.9 vCPU-hours."]}}